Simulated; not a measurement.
{"formula": "Ca2CuZn2Sb3", "space_group": "P6_3/mmc", "property": "electric field gradients and quadrupole couplings", "method": {"name": "r²SCAN+rVV10", "program": "dft", "known_error": "In our tests on 74 crystals, 83 quadrupole couplings of various elements lay typically 10% from the measured ones, and within 25% four times in five, though small ones can be far off."}, "notes": ["The gradients are for atoms at rest. Vzz is the tensor's principal value of largest size. A coupling is the size of eQVzz/h, for the isotope's tabulated quadrupole moment Q (Stone, IAEA, INDC(NDS)-0833, 2021). A site's number counts its element's sites in the structure's order.", "Spin–orbit coupling is left out, which can move the gradients at and beside Sb. In our tests it moved some heavy elements' by next to nothing, and Bi's in Bi₂Se₃ by over half."], "caution": "Some of these results are doubtful; see the notes after them.", "structure": {"cell": {"a": 4.424, "c": 22.916}, "sites": [["Ca", "4e", 0, 0, 0.1612], ["Cu", "2c", "1/3", "2/3", 0.25], ["Zn", "4f", "1/3", "2/3", 0.5428], ["Sb", "2d", "1/3", "2/3", 0.75], ["Sb", "4f", "1/3", "2/3", 0.078]], "relaxed_in": "r²SCAN+rVV10", "starting_structure": "a calculated one, made by putting other elements into a structure from the Materials Project or the Crystallography Open Database and relaxing it with the learned potential PET-OMat"}, "values": {"sites": {"Ca": {"Vzz_1e21_V_per_m2": 0.04, "asymmetry": 0.0, "isotope": "43Ca", "quadrupole_coupling_size_MHz": 0.042, "highest_NQR_line_MHz": 0.009}, "Cu": {"Vzz_1e21_V_per_m2": 6.71, "asymmetry": 0.0, "Vzz_axis": "along c", "isotope": "63Cu", "quadrupole_coupling_size_MHz": 35.7, "highest_NQR_line_MHz": 17.8}, "Zn": {"Vzz_1e21_V_per_m2": 0.9, "asymmetry": 0.0, "isotope": "67Zn", "quadrupole_coupling_size_MHz": 2.66, "highest_NQR_line_MHz": 0.799}, "Sb1": {"Vzz_1e21_V_per_m2": -7.33, "asymmetry": 0.0, "isotope": "121Sb", "quadrupole_coupling_size_MHz": 96.2, "highest_NQR_line_MHz": 28.9}, "Sb2": {"Vzz_1e21_V_per_m2": -1.86, "asymmetry": 0.0, "isotope": "121Sb", "quadrupole_coupling_size_MHz": 24.4, "highest_NQR_line_MHz": 7.31}}}, "ground_state": {"method": "r²SCAN+rVV10", "program": "dft", "energy_above_hull_meV_per_atom": 0, "magnetic_order": "none"}, "notes_on_the_results": {"notes": ["By Löwdin's projections, Cu's d orbitals hold 9.80 electrons, and dxy + dx²−y² − (dxz + dyz)/2 − dz² is −0.05, with z along the axis of Vzz. These counts move charge from anions to cations, so they compare only between sites with like neighbours, and to about 0.03 electron. A positive imbalance makes Vzz more positive, but uneven p orbitals, which aren't counted, often outweigh it.", "At Ca, Zn, Sb1 and Sb2, a coarser mesh of k-points may change the gradient by up to a quarter, or by 0.04 × 10²¹ V/m² where it is small.", "The remaining notes are on the crystal's structure and ground state.", "The ground state's bands, in r²SCAN+rVV10, touch or overlap only slightly, and that functional can close a real gap."]}, "run_times": {"this_property": ["r²SCAN+rVV10 single point with electric field gradients, 2 runs (16 atoms): 23 s (363 k-points) and 34 s (675 k-points) on 16 vCPUs (Intel Xeon).", "r²SCAN+rVV10 single point (16 atoms, 363 k-points): 24 s on 16 vCPUs (Intel Xeon).", "Together these used 22 vCPU-minutes."]}}